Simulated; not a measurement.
{"formula": "Cs2ThBr4F2", "space_group": "C2/m", "property": "effective masses", "method": {"name": "r²SCAN+rVV10 without spin–orbit coupling or phonons, as the bare bands' conductivity masses, averaged over each edge's carriers at 300 K", "program": "The DFT code and BoltzTraP2 26.3.1", "known_error": "We have no test on the bands of thorium, whose masses depend strongly on the functional."}, "notes": ["A carrier's mass is the harmonic mean over directions.", "The distance to the next band is the least at one k-point, among the states within 0.1 eV of the edge.", "In reality an actinide's 5f bands are much changed by spin–orbit coupling and by correlation, which are left out, so the figures for any edge that is made of them are only a rough guide.", "Coordinates of k are in the reciprocal axes of the conventional cell.", "The remaining notes are on the crystal's structure and ground state.", "The gap of a halide in r²SCAN+rVV10 is typically 25 to 35% too narrow, by our tests."], "caution": "Some of these results are doubtful; see the notes after them.", "structure": {"cell": {"a": 12.363, "b": 8.123, "c": 6.105, "beta": 102.32}, "sites": [["Cs", "4i", 0.3325, 0, 0.674], ["Th", "2a", 0, 0, 0], ["Br", "8j", 0.1041, 0.2578, 0.7922], ["F", "4i", 0.1396, 0, 0.277]], "relaxed_in": "r²SCAN+rVV10", "starting_structure": "a calculated one from the Alexandria database"}, "values": {"electron_mass_mₑ": 2.6, "electron_masses_by_direction_mₑ": {"along b": 1.7, "at 18° from [10−1]": 2.0, "at 20° from [101]": 15}, "electron_density_of_states_mass_mₑ": 3.0, "effective_density_of_conduction_states_at_300_K_per_cm3": 1.3e+20, "conduction_bottom_at": "Γ", "distance_to_the_next_conduction_band_eV": 0.07, "hole_mass_mₑ": 2.1, "hole_masses_by_direction_mₑ": {"at 21° from [101]": 0.87, "at 17° from [10−1]": 6.2, "along b": 7.5}, "hole_density_of_states_mass_mₑ": 3.1, "effective_density_of_valence_states_at_300_K_per_cm3": 1.3e+20, "valence_top_at": "zone-boundary point k = (0, 0, 0.5)", "distance_to_the_next_valence_band_eV": 0.15}, "ground_state": {"method": "r²SCAN+rVV10", "program": "dft", "energy_above_hull_meV_per_atom": 66, "magnetic_order": "none"}, "notes_on_the_results": {"notes": ["With spin–orbit coupling the conduction bottom is at a point near k = (0.25, 0, 0.08), so the electrons' masses may differ from these."]}, "run_times": {"this_property": ["r²SCAN+rVV10 single point with band energies, 5 runs (9 atoms, 32 k-points): from 9 s (bands at 57 k-points) to 28 s (bands at 320 k-points) on 16 vCPUs (Intel Xeon), summing to 89 s.", "BoltzTraP2, band interpolation and Boltzmann transport (9 atoms, 9 bands, 568 irreducible k-points): 9 s on 4 vCPUs (AMD EPYC).", "Together these used 24 vCPU-minutes."]}}